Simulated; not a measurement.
{"material": "amorphous SiO₂/largely crystalline HfO₂ with an oxide layer of 75% Mo and 25% V", "family": "dipole layers between amorphous silica and largely crystalline hafnia", "design": {"dopant": "V", "codopant": "Mo", "share": 75}, "added_cations_1e14_per_cm2": {"Mo": 5.44, "V": 1.81}, "method": "Learned potentials made this structure. NEP89 quenched the two films, and PET-MAD relaxed them, and then, with every mass set to 25 u, melted the middle of the stack at 5000 K, held it at 3200 K for 4.5 ps, cooled it to 1400 K in 9 ps and then to 100 K, and relaxed it. r²SCAN at 500 eV (PAW, Γ point, dipole correction) then relaxed it for up to 12 steps, towards 0.12 eV/Å. Atoms tagged 0 stayed where the potentials put them, and those tagged 2 moved as one body. The undoped stacks' and crystalline oxides' values were calculated beforehand in the DFT code, with the same PAW files. A threshold shift is the vacuum step of a blank, which is the same stack with a layer of HfO₂, less this stack's.", "check_against_measurements": "This method missed its check: for six elements, differences between mean shifts were 0.32 V off, where 0.25 was allowed and predicting no change gives 0.44. That supports a large change's direction, and not its size. The other quantities are unchecked. No measured shift was compared for Mo. No measured shift was compared for V.", "limits": "There is no silicon channel, gate metal or fixed charge, and the layer was put at the interface by hand. The potentials have no explicit long-range electrostatics. PET-MAD's energies favour large dipoles more than r²SCAN's do, so it probably exaggerates differences between layers. The slab's free faces can set its gap. The melt's height is fixed by an assumed volume for each oxide, which the added thickness mostly repeats.", "note": "This is one small glass. Its step scatters from glass to glass by 0.6 to 1.2 V, depending on the layer, so only the mean of many is a prediction. A state's shares are as the DFT code divides it among the atoms, and another division would give other shares.", "zero_of_the_shifts": "The blank only adds HfO₂ to HfO₂, which should shift nothing, yet its vacuum step lies 0.26 ± 0.05 V from that of the stack with no layer, for an unknown cause. So the zero of these shifts is unsure by about that much, and those from the blank were mostly more negative than the measured ones. This layer's mean shift is negative from the blank and positive from the stack with no layer, so the calculation doesn't show which way it moves a threshold.", "threshold_shift_of_all_cells_V": {"mean": -0.216, "standard_error": 0.086, "cells": 121, "mean_from_the_stack_with_no_layer": 0.033}, "r2SCAN": {"vacuum_step_hafnia_less_silica_eV": -0.875, "slab_gap_eV": 2.597, "highest_filled_state_shares": {"O": 0.95, "Si": 0.0, "Hf": 0.05, "V": 0.0, "Mo": 0.0}, "lowest_empty_state_shares": {"O": 0.23, "Si": 0.01, "Hf": 0.0, "V": 0.7, "Mo": 0.06}, "threshold_shift_V": -0.751, "largest_force_left_eV_per_angstrom": 0.099, "dopants": {"Mo": {"effective_coordination_number": 3.82, "oxygen_bond_angstrom": 1.775, "share_of_its_oxygens_on_Si": 0.12, "share_of_its_oxygens_on_Hf": 0.38}, "V": {"effective_coordination_number": 3.81, "oxygen_bond_angstrom": 1.725, "share_of_its_oxygens_on_Si": 0.33, "share_of_its_oxygens_on_Hf": 0.11}}, "Si_O_Si_bridges": 45, "oxygens_on_one_Si": 6, "O_O_bonds": 0}, "structure_from_the_learned_potentials": {"cell_angstrom": [10.5, 10.5, 31.0], "elements": "O Si O O O O O O O O O O O Si Si Si O O Si Si O O O O Si Si O Si Si O Si O Si O O O O Si O Si Si O O O Si O O O O O Si O O O O O O O Si O Si O Si O O Si Si Si Si O O O O Hf O O O Hf O O O Hf O O Hf O O Hf Hf O O Hf O O O O Hf O O O O Hf Hf O Hf O Hf Hf O Hf O O O Hf O O Hf O O Hf O O O Hf Hf O Hf O O O O Hf Hf O O Hf O O O O O Hf O O V O V O O O O O O Mo Mo O O Mo O O Mo O Mo O O O O O Mo O O O O O O", "tags": "1001100011101111001100100000111001101100011111010110100111100001110011001211212221112211222111111221212222212112122211212211211122122112211122211111111111111111111111111111111", "positions_angstrom": [[2.944, 1.731, 15.119], [8.002, 7.991, 6.275], [7.133, 3.147, 7.646], [7.84, 6.624, 9.719], [7.865, 3.215, 17.958], [8.863, 3.274, 5.738], [6.727, 7.056, 5.888], [1.797, 2.548, 8.725], [10.089, 5.779, 14.202], [7.233, 7.153, 15.246], [3.143, 5.518, 11.135], [3.029, 1.208, 6.811], [0.572, 9.573, 12.035], [5.487, 9.927, 12.322], [10.26, 2.518, 12.086], [3.49, 4.991, 12.619], [7.755, 9.486, 5.613], [6.931, 1.698, 5.389], [6.455, 4.517, 12.196], [0.938, 6.511, 13.694], [6.109, 5.636, 8.021], [7.339, 0.576, 7.749], [0.021, 3.232, 10.629], [2.779, 5.827, 8.626], [5.842, 5.8, 6.434], [6.678, 1.872, 8.516], [9.803, 2.257, 8.194], [6.895, 0.259, 6.19], [3.652, 9.465, 9.91], [1.177, 7.599, 14.878], [8.993, 4.653, 13.916], [10.271, 7.116, 8.406], [10.006, 3.238, 6.875], [2.67, 0.062, 10.606], [6.509, 2.884, 12.361], [5.298, 10.439, 6.193], [8.824, 8.372, 12.974], [7.353, 1.708, 11.601], [10.113, 4.796, 7.321], [2.876, 5.554, 7.027], [8.895, 7.682, 9.064], [7.142, 1.938, 10.025], [8.909, 1.642, 11.945], [0.507, 7.083, 12.224], [10.032, 8.353, 11.882], [1.073, 1.558, 12.284], [8.03, 8.326, 7.859], [6.382, 4.724, 10.588], [1.516, 6.285, 6.442], [5.924, 8.604, 13.144], [1.198, 0.297, 11.24], [4.183, 9.732, 8.358], [6.815, 0.285, 12.07], [0.881, 2.665, 6.226], [4.234, 6.1, 6.303], [9.417, 8.477, 10.377], [2.861, 8.047, 10.004], [2.347, 5.667, 13.56], [3.454, 6.537, 9.916], [3.01, 3.944, 6.833], [10.464, 6.344, 6.982], [6.355, 4.455, 5.618], [4.367, 0.51, 7.396], [9.97, 3.496, 13.306], [0.301, 0.704, 9.948], [6.381, 5.972, 9.558], [2.219, 2.569, 7.145], [7.271, 3.165, 6.033], [0.359, 2.219, 9.394], [5.058, 6.831, 9.926], [9.401, 7.14, 5.976], [5.075, 1.674, 8.299], [4.027, 9.971, 21.841], [9.19, 10.097, 25.183], [3.911, 7.208, 21.997], [9.577, 9.919, 19.688], [5.69, 8.633, 23.79], [9.151, 5.933, 21.491], [2.19, 0.856, 23.603], [2.191, 3.382, 23.792], [7.441, 0.89, 25.559], [7.438, 8.312, 19.911], [2.271, 7.32, 20.04], [5.822, 4.461, 19.926], [7.439, 7.515, 24.08], [3.938, 6.141, 25.551], [2.264, 6.866, 17.211], [4.148, 3.185, 19.977], [2.191, 10.098, 25.184], [3.941, 8.949, 25.611], [9.188, 0.851, 23.6], [5.732, 0.635, 21.469], [7.434, 4.715, 21.791], [9.217, 2.032, 20.06], [5.596, 7.397, 20.08], [7.414, 7.222, 21.859], [7.518, 3.333, 20.248], [3.94, 0.891, 25.555], [2.19, 8.631, 23.792], [6.134, 1.512, 17.064], [5.691, 6.107, 23.598], [2.119, 5.901, 21.497], [3.94, 2.266, 24.084], [9.19, 3.376, 23.795], [5.69, 4.85, 25.18], [7.437, 3.701, 25.61], [3.939, 7.517, 24.081], [0.291, 3.318, 20.4], [7.439, 8.949, 25.606], [3.877, 8.562, 20.424], [2.12, 2.415, 20.184], [0.442, 3.698, 25.61], [5.857, 1.94, 19.882], [5.691, 10.1, 25.183], [9.192, 8.628, 23.792], [0.438, 6.139, 25.56], [9.208, 0.584, 21.44], [7.634, 9.472, 18.122], [9.194, 6.1, 23.599], [2.216, 0.767, 21.47], [2.184, 6.105, 23.601], [3.941, 3.7, 25.609], [3.721, 1.722, 18.395], [0.579, 8.589, 20.28], [0.44, 7.511, 24.085], [0.469, 7.262, 21.94], [5.681, 5.851, 21.45], [4.442, 0.42, 13.122], [0.441, 8.948, 25.611], [7.44, 6.142, 25.551], [2.29, 9.867, 19.993], [2.19, 4.849, 25.183], [7.439, 2.263, 24.085], [0.447, 4.707, 21.844], [3.76, 4.735, 21.321], [0.441, 2.263, 24.084], [5.69, 3.383, 23.789], [7.423, 9.93, 21.24], [8.166, 4.336, 15.26], [6.031, 4.74, 16.635], [5.693, 0.857, 23.602], [9.19, 4.848, 25.183], [0.438, 0.888, 25.555], [0.399, 1.977, 21.984], [7.439, 8.496, 14.102], [7.428, 6.761, 18.26], [0.587, 7.552, 16.588], [9.252, 7.42, 20.08], [4.053, 2.006, 21.823], [5.114, 5.187, 12.874], [9.803, 0.827, 17.324], [5.015, 7.294, 17.071], [9.651, 8.731, 16.202], [4.111, 2.055, 13.979], [4.972, 0.554, 18.02], [4.265, 9.978, 16.939], [0.537, 8.664, 18.135], [9.399, 9.751, 17.709], [1.314, 4.939, 19.465], [3.379, 3.359, 12.848], [6.453, 6.456, 16.819], [0.466, 10.006, 21.752], [2.161, 5.167, 17.833], [5.474, 2.674, 14.856], [7.841, 5.092, 12.814], [9.156, 4.558, 19.981], [1.588, 4.115, 16.65], [5.284, 9.94, 19.574], [7.271, 2.979, 16.334], [8.232, 1.848, 15.554], [4.937, 9.483, 10.884], [7.431, 1.961, 21.932], [7.474, 9.846, 14.898], [10.296, 6.233, 16.963], [3.713, 4.502, 18.352]]}, "structure_after_r2SCAN": {"cell_angstrom": [10.5, 10.5, 31.0], "elements": "O Si O O O O O O O O O O O Si Si Si O O Si Si O O O O Si Si O Si Si O Si O Si O O O O Si O Si Si O O O Si O O O O O Si O O O O O O O Si O Si O Si O O Si Si Si Si O O O O Hf O O O Hf O O O Hf O O Hf O O Hf Hf O O Hf O O O O Hf O O O O Hf Hf O Hf O Hf Hf O Hf O O O Hf O O Hf O O Hf O O O Hf Hf O Hf O O O O Hf Hf O O Hf O O O O O Hf O O V O V O O O O O O Mo Mo O O Mo O O Mo O Mo O O O O O Mo O O O O O O", "tags": "1001100011101111001100100000111001101100011111010110100111100001110011001211212221112211222111111221212222212112122211212211211122122112211122211111111111111111111111111111111", "positions_angstrom": [[3.061, 1.71, 15.161], [8.002, 7.991, 6.275], [7.133, 3.147, 7.646], [7.846, 6.63, 9.723], [8.063, 3.137, 17.858], [8.863, 3.274, 5.738], [6.727, 7.056, 5.888], [1.797, 2.548, 8.725], [10.14, 5.834, 14.12], [7.33, 7.102, 15.136], [3.198, 5.474, 11.108], [3.029, 1.208, 6.811], [0.599, 9.585, 12.023], [5.523, 9.922, 12.295], [10.292, 2.531, 12.077], [3.548, 4.968, 12.6], [7.755, 9.486, 5.613], [6.931, 1.698, 5.389], [6.496, 4.516, 12.176], [1.005, 6.53, 13.61], [6.109, 5.636, 8.021], [7.339, 0.576, 7.749], [0.031, 3.24, 10.615], [2.779, 5.827, 8.626], [5.842, 5.8, 6.434], [6.678, 1.872, 8.516], [9.803, 2.257, 8.194], [6.895, 0.259, 6.19], [3.665, 9.459, 9.908], [1.292, 7.641, 14.752], [9.058, 4.684, 13.875], [10.271, 7.116, 8.406], [10.006, 3.238, 6.875], [2.689, 0.065, 10.591], [6.525, 2.886, 12.339], [5.298, 10.439, 6.193], [8.867, 8.359, 12.92], [7.381, 1.712, 11.593], [10.113, 4.796, 7.321], [2.876, 5.554, 7.027], [8.895, 7.682, 9.064], [7.155, 1.938, 10.019], [8.934, 1.668, 11.942], [0.567, 7.087, 12.132], [10.079, 8.356, 11.838], [1.104, 1.572, 12.264], [8.03, 8.326, 7.859], [6.398, 4.724, 10.571], [1.516, 6.285, 6.442], [5.964, 8.59, 13.104], [1.222, 0.308, 11.228], [4.183, 9.732, 8.358], [6.85, 0.285, 12.059], [0.881, 2.665, 6.226], [4.234, 6.1, 6.303], [9.433, 8.5, 10.352], [2.879, 8.039, 10.024], [2.398, 5.658, 13.512], [3.472, 6.528, 9.913], [3.01, 3.944, 6.833], [10.464, 6.344, 6.982], [6.355, 4.455, 5.618], [4.367, 0.51, 7.396], [10.036, 3.523, 13.286], [0.314, 0.708, 9.944], [6.389, 5.976, 9.553], [2.219, 2.569, 7.145], [7.271, 3.165, 6.033], [0.361, 2.222, 9.39], [5.07, 6.843, 9.913], [9.401, 7.14, 5.976], [5.075, 1.674, 8.299], [4.216, 9.884, 21.714], [9.376, 10.0, 25.051], [4.088, 7.116, 21.864], [9.789, 9.884, 19.582], [5.875, 8.537, 23.658], [9.336, 5.854, 21.356], [2.376, 0.76, 23.471], [2.376, 3.285, 23.66], [7.626, 0.794, 25.427], [7.605, 8.23, 19.794], [2.453, 7.24, 19.908], [5.992, 4.38, 19.795], [7.625, 7.418, 23.948], [4.124, 6.044, 25.419], [2.389, 6.815, 17.062], [4.321, 3.104, 19.828], [2.376, 10.002, 25.053], [4.127, 8.852, 25.479], [9.374, 0.754, 23.468], [5.913, 0.559, 21.336], [7.613, 4.638, 21.654], [9.396, 1.961, 19.952], [5.772, 7.311, 19.959], [7.594, 7.138, 21.723], [7.695, 3.257, 20.119], [4.126, 0.794, 25.423], [2.376, 8.535, 23.66], [6.312, 1.454, 16.952], [5.876, 6.011, 23.466], [2.298, 5.818, 21.369], [4.125, 2.169, 23.952], [9.375, 3.28, 23.663], [5.876, 4.754, 25.048], [7.622, 3.604, 25.478], [4.124, 7.421, 23.95], [0.472, 3.24, 20.273], [7.624, 8.852, 25.474], [4.057, 8.479, 20.302], [2.301, 2.342, 20.061], [0.627, 3.601, 25.478], [6.036, 1.852, 19.732], [5.876, 10.003, 25.051], [9.377, 8.531, 23.66], [0.623, 6.042, 25.428], [9.391, 0.511, 21.323], [7.827, 9.442, 18.037], [9.379, 6.004, 23.467], [2.393, 0.686, 21.342], [2.37, 6.009, 23.469], [4.126, 3.604, 25.477], [3.884, 1.614, 18.265], [0.761, 8.52, 20.164], [0.625, 7.415, 23.953], [0.648, 7.172, 21.799], [5.853, 5.76, 21.32], [4.474, 0.393, 13.104], [0.626, 8.851, 25.479], [7.625, 6.045, 25.419], [2.468, 9.792, 19.875], [2.375, 4.753, 25.051], [7.624, 2.167, 23.953], [0.632, 4.616, 21.722], [3.929, 4.652, 21.17], [0.626, 2.166, 23.952], [5.875, 3.286, 23.657], [7.604, 9.854, 21.097], [8.263, 4.372, 15.232], [6.147, 4.613, 16.574], [5.878, 0.76, 23.471], [9.376, 4.752, 25.051], [0.623, 0.792, 25.423], [0.583, 1.89, 21.85], [7.489, 8.478, 14.039], [7.568, 6.7, 18.113], [0.726, 7.572, 16.477], [9.426, 7.358, 19.946], [4.243, 1.927, 21.677], [5.165, 5.195, 12.864], [9.914, 0.864, 17.25], [5.131, 7.145, 16.968], [9.853, 8.816, 16.073], [4.187, 2.027, 13.976], [5.154, 0.47, 17.898], [4.479, 9.897, 16.792], [0.709, 8.651, 18.014], [9.574, 9.769, 17.615], [1.461, 4.886, 19.338], [3.449, 3.343, 12.861], [6.582, 6.341, 16.701], [0.654, 9.915, 21.648], [2.297, 5.124, 17.713], [5.589, 2.62, 14.796], [7.892, 5.082, 12.771], [9.336, 4.486, 19.856], [1.656, 4.088, 16.551], [5.453, 9.855, 19.439], [7.411, 2.929, 16.255], [8.385, 1.873, 15.385], [4.967, 9.494, 10.856], [7.601, 1.874, 21.802], [7.548, 9.808, 14.868], [10.387, 6.279, 16.827], [3.845, 4.416, 18.204]]}, "run_times": ["melt and quench of 2 cells with the learned potential PET-MAD, 64 runs (175 atoms): 3,344 to 6,126 s each on 4 vCPUs (AMD EPYC, Intel Xeon).", "r²SCAN relaxation, 128 runs (175 atoms): 108 to 1,922 s each on 16 vCPUs (AMD EPYC, Intel Xeon).", "HSE06 single point, 3 runs (175 atoms): 608 to 1,364 s each on 16 vCPUs (AMD EPYC, Intel Xeon)."]}